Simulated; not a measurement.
{"series": "The residual resistivity of Cu2Al3 (D513) with defects, about 6 for each 100 of all the crystal's sites", "what_changes": "the defect", "about": "These values are gathered from the members' own records, and the series may have further members that aren't given here. A pair of members is compared in the methods that have both. The methods disagree on it if two put it in opposite orders, each by more than any stated margin, and it's otherwise too close to tell if one is within that margin. Signs are counted likewise. A percentage is null where the mean size is within the margin. Agreement between methods doesn't show that they're right.", "quantities": [{"quantity": "the residual resistivity, in µΩ·cm", "methods_and_checks": ["The Kubo–Greenwood formula on plane-wave DFT in VASP, with our own extrapolation from an added scattering rate η to none, in three random supercells of about 200 sites, with their atoms at rest after relaxations by a learned potential and then PBEsol. The cells' scatter leaves a value unsure by several per cent or more, in all the methods alike, so close members' order is unsure. We didn't calculate whether a crystal would hold so much disorder. We compared about 680 of our results with about 3 defects for each 100 sites, in PBEsol, with the dilute limit by another method and program, which they needn't match exactly. In hosts with ample carriers, about 530 defects with no spin gave a median of 0.99 times that limit, with four fifths between 0.78 and 1.22 times, and all between 0.3 and 2.5. Another 70 weak scatterers, whose limit is under 5 µΩ·cm, gave 0.8 to 2.3 times, and 34 that were run with spin 0.2 to 1.9. In semimetals and other hosts with few carriers, 46 gave 0.1 to 3.3 times. That leaves out the cases that we call unresolved and ten whose guests lay in another place, and no larger amount was compared. The functionals share these errors, so their spread is no bound on them. This method narrowly passed its lab check on crystals. r²SCAN (or PBEsol, for three with moments) was off by a factor of 1.32 on average, where our limit for passing is 1.35, against the measured residual resistivities of 21 crystals with 2 to 26% of vacancies or solutes. It gave 0.6 to 1.3 times the measured value, but 3.5 times for one nitride whose perfect crystal is unstable. It put in the right order all ten pairs that differ only in amount, and whose measured values differ by over 20%. None had interstitials or exchanged atoms, and none was of NiAl, TiN, Ru, Mo, Rh or Ir."], "members": [{"member": "Al on sites of Cu", "note": "A cell changed its shape by 10%, which a film's surroundings might not allow. So it may no longer have the named structure.", "r²SCAN": 32.2, "PBEsol": 26.9, "LDA": 26.2}, {"member": "Cu on sites of Al", "r²SCAN": 13.8, "PBEsol": 12.5, "LDA": 12.4}, {"member": "vacancies on sites of Al", "note": "In r²SCAN, PBEsol and LDA the cells differ so much that the value is over 15% unsure. These vacancies began as plain ones. In our other runs a lone one on some or all of those sites is only metastable, as it's lower once an atom of the other element has moved into it. We didn't calculate that form's resistivity.", "r²SCAN": 38.4, "PBEsol": 33.8, "LDA": 33.4}, {"member": "vacancies on sites of Cu", "r²SCAN": 18.4, "PBEsol": 17.1, "LDA": 17.0}], "agreement": {"margin": 2.0, "all methods": {"on_each_member's_sign": {"agree": 4, "disagree": 0}, "on_each_pair's_order": {"agree": 6, "disagree": 0}}, "PBEsol against r²SCAN": {"on_each_member's_sign": {"agree": 4, "disagree": 0}, "on_each_pair's_order": {"agree": 6, "disagree": 0}, "mean_difference": -3.13, "mean_absolute_difference_as_percent_of_the_mean_size": 12.2, "mean_absolute_difference_in_changes_between_members_as_percent_of_their_mean_size": 17.5}, "LDA against r²SCAN": {"on_each_member's_sign": {"agree": 4, "disagree": 0}, "on_each_pair's_order": {"agree": 6, "disagree": 0}, "mean_difference": -3.45, "mean_absolute_difference_as_percent_of_the_mean_size": 13.4, "mean_absolute_difference_in_changes_between_members_as_percent_of_their_mean_size": 19.9}}}]}